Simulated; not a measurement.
{"formula": "Ti2CrIr2PdAl2", "space_group": "P-4m2", "property": "plasma frequency and Fermi velocity", "method": {"name": "r²SCAN", "program": "The DFT code and BoltzTraP2 26.3.1", "known_error": "In our tests on 28 metals, its plasma frequencies missed the measured ones by 13% in the median and were mostly too high, most of all in the magnets Fe and FeSn, at 1.7 and 2.6 times the measured."}, "notes": ["BoltzTraP2 interpolated the bands from 432 irreducible k-points. The sums over the Fermi surface are at 300 K, without spin–orbit coupling. The plasma frequency is Drude's, unscreened. All electrons are taken to have one mean free path λ, which isn't calculated. Correlations that make electrons heavier are left out.", "These are the figures of the magnetic order that is given, and can change much with that order.", "The remaining notes are on the crystal's structure and ground state.", "r²SCAN puts the magnetic metals Cr, Fe and Co too low in energy beside many of their compounds, so one that has been made can seem unstable, most of all where that element is among its competing phases.", "r²SCAN can give a metal moments that are too large, or that the real one lacks, and can choose the wrong order."], "values": {"plasma_frequency_eV": 3.24, "rms_fermi_velocity_1e5_m_per_s": 3.59, "resistivity_times_mean_free_path_1e-16_ohm_m2": 18.5, "lowest_plasma_frequency_eV": 3.17, "highest_plasma_frequency_eV": 3.38, "resistivity_times_mean_free_path_along_best_axis_1e-16_ohm_m2": 18.4, "resistivity_times_mean_free_path_along_worst_axis_1e-16_ohm_m2": 18.7, "spin_polarisation_of_current_percent": 20}, "structure": {"cell": {"a": 4.302, "c": 6.131}, "sites": [["Ti", "2g", 0, 0.5, 0.2419], ["Cr", "1a", 0, 0, 0], ["Ir", "1b", 0.5, 0.5, 0], ["Ir", "1d", 0, 0, 0.5], ["Pd", "1c", 0.5, 0.5, 0.5], ["Al", "2g", 0, 0.5, 0.7496]], "relaxed_in": "r²SCAN", "starting_structure": "a calculated one from the Open Quantum Materials Database"}, "ground_state": {"method": "r²SCAN", "program": "dft", "energy_above_hull_meV_per_atom": 8, "magnetic_order": "ferromagnetic"}, "notes_on_the_results": {"notes": ["The plasma frequency is 3.17 eV in the ab plane and 3.38 along c, with a root mean square of 3.24.", "The resistivity times λ is 18.4 × 10⁻¹⁶ Ω m² in the ab plane and 18.7 along c, with a harmonic mean of 18.5.", "The mean plasma frequency is 2.51 eV for the majority spin and 2.05 eV for the minority spin, which add in squares. In these sums the two spins have 0.12 and 0.32 states per eV and atom, with root-mean-square velocities of 5.25 and 2.67 × 10⁵ m/s. With one relaxation time, the current's spin polarisation is 20%, in favour of the majority spin."]}, "run_times": {"this_property": ["r²SCAN single point with band energies, 5 runs (8 atoms, 784 k-points, spin-polarised): from 17 s (bands at 75 k-points) to 34 s (bands at 320 k-points) on 16 vCPUs (AMD EPYC), summing to 2.2 min.", "BoltzTraP2, band interpolation and Boltzmann transport, 3 runs (8 atoms, 8 bands): from 4 s (75 irreducible k-points) to 8 s (432 irreducible k-points) on 4 vCPUs (AMD EPYC), summing to 18 s.", "Together these used 36 vCPU-minutes."]}}